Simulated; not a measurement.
{"formula": "KCoCrSe3", "space_group": "P2_1/m", "property": "band gap", "method": {"name": "HSE06, without phonons or spin–orbit coupling", "program": "dft", "known_error": "In our tests on 44 magnetic insulators of 3d metals, HSE06 missed the measured gap, mostly an edge of absorption, by 0.7 eV on average, and was usually too wide."}, "notes": ["Whether the gap is direct is judged in the zone of the magnetic cell, which is twice as large as the crystal's primitive cell and folds its bands.", "HSE06 can open a false gap in a magnetic chalcogenide, pnictide or intermetallic compound of V, Cr, Fe, Co or Ni that is really a metal, or make a real gap far too wide: in one of our tests three times the measured one.", "The remaining notes are on the crystal's structure and ground state.", "r²SCAN's large moments can open a gap in a chalcogenide or pnictide of Fe, Co or Ni that is really a metal, as FeSe is, though a real gap may also be over twice as wide.", "r²SCAN can choose the wrong magnetic order, or give one to a crystal that really has none."], "structure": {"cell": {"a": 8.58, "b": 3.831, "c": 9.462, "beta": 111.3}, "sites": [["K", "2e", 0.2173, 0.25, 0.2418], ["Co", "2e", 0.0781, 0.25, 0.6038], ["Cr", "2e", 0.6694, 0.25, 0.1414], ["Se", "2e", 0.1299, 0.25, 0.8655], ["Se", "2e", 0.5285, 0.25, 0.858], ["Se", "2e", 0.7803, 0.25, 0.449]], "relaxed_in": "r²SCAN", "starting_structure": "a calculated one from the Alexandria database"}, "values": {"band_gap_eV": 1.63, "gap_type": "indirect", "least_direct_gap_eV": 1.76}, "ground_state": {"method": "r²SCAN", "program": "dft", "energy_above_hull_meV_per_atom": 4, "band_gap_eV": 0.54, "magnetic_order": "antiferromagnetic"}, "run_times": {"this_property": ["HSE06 single point with band energies (24 atoms, 18 k-points, bands at 8 k-points, spin-polarised): 1.9 min on 32 vCPUs (Intel Xeon)."]}}